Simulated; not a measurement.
{"formula": "La7Ni3", "space_group": "P6_3mc", "property": "relaxed structure and formation energy", "method": {"name": "r²SCAN", "program": "dft", "known_error": "On alloys and other crystals with few anions or none in our tests, it missed measured formation enthalpies by 0.05 eV per atom and volumes by 1.5% on average. Its competing phases and elements may have used one too. Put on one zero, their energies agreed within 0.13 meV per atom in nine of ten, but about one magnetic run in fifty ended in another state."}, "notes": ["A learned potential took the relaxation's first steps, and DFT finished it. No distortion of lower symmetry was looked for, except any that an order of spins or orbitals brings, so the crystal may be unstable against one.", "The hull is built from a list of measured and predicted phases of these elements, in the same method. Most of those were relaxed by a learned potential and then loosely by DFT, which in a few left the potential's cell as it was.", "In our tests the cohesive energies of 22 transition metals missed by 0.4 eV per atom on average, and a compound carries its elements' errors in proportion.", "The states at the Fermi level are averaged over about 0.1 eV.", "A label such as La1 counts that element's sites, in the structure's order.", "The formation energy is relative to double hcp La and ferromagnetic fcc Ni.", "Our list of phases has no other structure of this formula, so none was compared."], "values": {"formation_energy_eV_per_atom": -0.2, "energy_above_hull_meV_per_atom": 0, "cohesive_energy_eV_per_atom": 4.35, "band_gap_eV": 0.0, "states_at_fermi_level_per_eV_per_atom": 0.95, "unenhanced_sommerfeld_coefficient_mJ_per_K2_per_mol_of_atoms": 2.24, "density_g_per_cm3": 6.71, "volume_Å3_per_atom": 28.44, "magnetic_order": "none", "dimensions_of_bonding": 3, "is_polar": true, "nearest_neighbours_Å": {"La–Ni": 2.82}, "neighbours": {"La1": "3 Ni at 2.95 Å and 9 La (3 at 3.56, 3 at 3.72 and 3 at 3.90 Å)", "La2": "4 Ni (2 at 2.89, 1 at 3.17 and 1 at 3.71 Å) and 11 La at 3.77 to 3.93 Å", "La3": "4 Ni (2 at 2.82 and 2 at 3.64 Å, the nearest two 103° apart) and 10 La at 3.51 to 3.89 Å", "Ni": "9 La (6 at 2.82 to 3.17 and 3 at 3.64 to 3.71 Å)"}, "lowest_mixture_of_other_formulas": [{"formula": "La5Ni2", "space_group": "C2/c", "share_of_atoms": 0.933, "formation_energy_eV_per_atom": -0.188, "structure_is_from": "Alexandria"}, {"formula": "LaNi", "space_group": "Cmcm", "share_of_atoms": 0.067, "formation_energy_eV_per_atom": -0.264, "structure_is_from": "the Materials Project"}], "energy_above_that_mixture_meV_per_atom": -7}, "measured": ["Measured at an unlisted temperature: a = 10.140 Å and c = 6.475 Å (Fischer et al., Journal of the Less-Common Metals 60, 1, 1978; COD 1523622). The relaxed volume is 1.4% smaller. In the measured cell, the relaxed fractional coordinates put every atom within 0.09 Å of its measured place.", "Measurements find no magnetic order, at 0.2 K, by zero-field muon spin relaxation, on a powder (Arushi et al., arXiv:2012.05654, 2020).", "The measured superconducting critical temperature is 2.3 K, by magnetisation, on a polycrystal (Arushi et al., arXiv:2012.05654, 2020).", "The measured Sommerfeld coefficient is 44 mJ/K² per mole of formula units (quoted by Maiwald et al., arXiv:2008.06104, 2020).", "Measured: Sommerfeld coefficient 4.4 mJ/(K²·mol of atoms) (hexagonal, single crystal).", "Measured: Sommerfeld coefficient 4.4 mJ/(K² mol of atoms).", "Measured: band gap 0 eV (hexagonal, a metal, no gap).", "Measured: volume 28.83 Å³/atom (diffraction)."], "structure": {"cell": {"a": 10.026, "c": 6.533}, "sites": [["La", "2b", "1/3", "2/3", 0], ["La", "6c", 0.1257, 0.8743, 0.2274], ["La", "6c", 0.4627, 0.5373, 0.546], ["Ni", "6c", 0.1873, 0.8127, 0.7703]], "relaxed_in": "r²SCAN", "before_relaxation": {"source": "a measured one from the Crystallography Open Database", "space_group": "P6_3mc", "cell": {"a": 10.14, "c": 6.475}, "sites": [["La", "2b", "1/3", "2/3", 0], ["La", "6c", 0.1254, 0.8746, 0.212], ["La", "6c", 0.4607, 0.5393, 0.5246], ["Ni", "6c", 0.1885, 0.8115, 0.772]]}}, "notes_on_the_results": {"notes": ["The relaxed crystal is itself among the listed phases, one from the Materials Project, and the Materials Project or the COD lists a sample in its space group.", "No lower state came from starting with parallel or opposed spins."]}, "run_times": {"relaxation_and_ground_state": ["r²SCAN single point, 2 runs (20 atoms): 50 s (96 k-points, light settings) and 4.8 min (36 k-points, spin-polarised) on 4 vCPUs.", "r²SCAN single point, 19 runs (20 atoms): from 36 s to 86 s (both of those: 96 k-points, spin-polarised, light settings) on 16 vCPUs (AMD EPYC), summing to 16 min.", "r²SCAN relaxation (20 atoms, 96 k-points, 6 steps): 53 s on 16 vCPUs (AMD EPYC).", "r²SCAN single point with band energies (20 atoms, 96 k-points, bands at 68 k-points): 66 s on 16 vCPUs (AMD EPYC).", "Together these used 5.3 vCPU-hours."]}}